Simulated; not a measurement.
{"formula": "K8SnSb4", "space_group": "Fd-3m", "property": "infrared spectrum", "method": {"name": "r²SCAN+rVV10, from the harmonic vibrations at Γ and the Born charges, with the response to a field in r²SCAN", "program": "dft", "known_error": "In our tests of r²SCAN on 200 measured infrared and Raman lines of 41 crystals, half of the frequencies were within 1.6% and nine in ten within 7%, soft ones worst, but no intensity was compared with a measurement."}, "notes": ["Only a few kinds of bond are examined in naming a mode's motion, so it may also stretch others.", "The lines are at their harmonic, transverse frequencies. Stability away from Γ wasn't calculated. Intensities are areas, averaged over directions and for a mole of the formula as it's written. A relative one has the largest as 100, and is null where symmetry forbids the line. Only the main shares of the kinetic energy are given.", "The values leave out spin–orbit coupling.", "The remaining notes are on the crystal's structure and ground state.", "With spin–orbit coupling a gap in r²SCAN+rVV10 is usually too narrow, so it needn't be nearer the real one than the gap without."], "caution": "The crystal's structure or ground state is in some doubt; see the notes after the results.", "values": {"infrared_active_lines": 7, "strongest_line_cm-1": 122, "its_intensity_km_per_mol": 1008, "total_intensity_km_per_mol": 1175, "highest_polar_longitudinal_frequency_cm-1": 167, "lines": [{"frequency_cm-1": 50, "symmetry": "T1g", "relative_intensity": null, "raman_active": false, "kinetic_energy": "Sb 64%, K 36%", "motion": "turns SnSb₄ groups"}, {"frequency_cm-1": 50, "symmetry": "Eg", "relative_intensity": null, "raman_active": true, "kinetic_energy": "Sb 58%, K 42%", "motion": "bends SnSb₄ groups"}, {"frequency_cm-1": 54, "symmetry": "T2g", "relative_intensity": null, "raman_active": true, "kinetic_energy": "Sb 66%, Sn 27%", "motion": "shifts SnSb₄ groups"}, {"frequency_cm-1": 61, "symmetry": "T1u", "relative_intensity": 2, "raman_active": false, "kinetic_energy": "K 48%, Sb 32%, Sn 20%"}, {"frequency_cm-1": 64, "symmetry": "T2u", "relative_intensity": null, "raman_active": false, "kinetic_energy": "Sb 89%", "motion": "turns SnSb₄ groups"}, {"frequency_cm-1": 68, "symmetry": "Eu", "relative_intensity": null, "raman_active": false, "kinetic_energy": "K 92%"}, {"frequency_cm-1": 75, "symmetry": "T1u", "relative_intensity": 0, "raman_active": false, "kinetic_energy": "K 89%"}, {"frequency_cm-1": 80, "symmetry": "T1g", "relative_intensity": null, "raman_active": false, "kinetic_energy": "K 78%, Sb 22%"}, {"frequency_cm-1": 82, "symmetry": "T2u", "relative_intensity": null, "raman_active": false, "kinetic_energy": "K 100%"}, {"frequency_cm-1": 84, "symmetry": "Eu", "relative_intensity": null, "raman_active": false, "kinetic_energy": "Sb 86%", "motion": "bends SnSb₄ groups"}, {"frequency_cm-1": 85, "symmetry": "T2g", "relative_intensity": null, "raman_active": true, "kinetic_energy": "K 52%, Sb 45%"}, {"frequency_cm-1": 90, "symmetry": "T1u", "relative_intensity": 9, "raman_active": false, "kinetic_energy": "K 59%, Sb 36%"}, {"frequency_cm-1": 93, "symmetry": "T2g", "relative_intensity": null, "raman_active": true, "kinetic_energy": "K 53%, Sb 43%"}, {"frequency_cm-1": 94, "symmetry": "A2u", "relative_intensity": null, "raman_active": false, "kinetic_energy": "K 95%"}, {"frequency_cm-1": 97, "symmetry": "A1g", "relative_intensity": null, "raman_active": true, "kinetic_energy": "K 99%"}, {"frequency_cm-1": 102, "symmetry": "T2u", "relative_intensity": null, "raman_active": false, "kinetic_energy": "K 94%"}, {"frequency_cm-1": 105, "symmetry": "Eg", "relative_intensity": null, "raman_active": true, "kinetic_energy": "K 58%, Sb 42%"}, {"frequency_cm-1": 105, "symmetry": "T1u", "relative_intensity": 0, "raman_active": false, "kinetic_energy": "K 75%, Sb 21%"}, {"frequency_cm-1": 105, "symmetry": "T2g", "relative_intensity": null, "raman_active": true, "kinetic_energy": "K 86%"}, {"frequency_cm-1": 115, "symmetry": "Eu", "relative_intensity": null, "raman_active": false, "kinetic_energy": "K 94%"}, {"frequency_cm-1": 118, "symmetry": "T1g", "relative_intensity": null, "raman_active": false, "kinetic_energy": "K 86%"}, {"frequency_cm-1": 119, "symmetry": "A2u", "relative_intensity": null, "raman_active": false, "kinetic_energy": "Sb 95%", "motion": "stretches Sn–Sb symmetrically"}, {"frequency_cm-1": 119, "symmetry": "A1g", "relative_intensity": null, "raman_active": true, "kinetic_energy": "Sb 99%", "motion": "stretches Sn–Sb symmetrically"}, {"frequency_cm-1": 122, "symmetry": "T1u", "relative_intensity": 100, "raman_active": false, "kinetic_energy": "K 58%, Sb 35%"}, {"frequency_cm-1": 132, "symmetry": "T1u", "relative_intensity": 3, "raman_active": false, "kinetic_energy": "K 100%"}, {"frequency_cm-1": 133, "symmetry": "T2g", "relative_intensity": null, "raman_active": true, "kinetic_energy": "K 94%"}, {"frequency_cm-1": 140, "symmetry": "T2u", "relative_intensity": null, "raman_active": false, "kinetic_energy": "K 95%"}, {"frequency_cm-1": 145, "symmetry": "A2u", "relative_intensity": null, "raman_active": false, "kinetic_energy": "K 100%"}, {"frequency_cm-1": 148, "symmetry": "T2g", "relative_intensity": null, "raman_active": true, "kinetic_energy": "Sn 62%, Sb 31%", "motion": "stretches Sn–Sb antisymmetrically"}, {"frequency_cm-1": 166, "symmetry": "T1u", "relative_intensity": 3, "raman_active": false, "kinetic_energy": "Sn 46%, K 37%, Sb 17%", "motion": "stretches Sn–Sb antisymmetrically"}]}, "structure": {"origin_choice": 2, "cell": {"a": 16.224}, "sites": [["K", "16c", 0, 0, 0], ["K", "48f", 0.3986, 0.125, 0.125], ["Sn", "8a", 0.125, 0.125, 0.125], ["Sb", "32e", 0.2283, 0.2283, 0.2283]], "relaxed_in": "r²SCAN+rVV10", "starting_structure": "a measured one from the Crystallography Open Database"}, "ground_state": {"method": "r²SCAN+rVV10", "program": "dft", "energy_above_hull_meV_per_atom": 0, "magnetic_order": "none"}, "notes_on_the_results": {"notes": ["By symmetry, the optical modes are 2A1g + 2Eg + 6T2g, seen in Raman spectra alone; 7T1u, seen in infrared spectra alone; and 3A2u + 3Eu + 3T1g + 4T2u, seen in neither.", "The Born charges, as means over directions and each element's atoms, are 0.90 for K, 1.59 for Sn and −2.20 for Sb. A line's dipole needn't follow from the mean Born charges, since their principal values run from 0.43 to 1.64 for K and from −3.06 to −1.77 for Sb. A flat surface's strongest phonon polariton, at which the permittivity is −1, lies at 141 cm⁻¹.", "The remaining notes are on the crystal's structure and ground state.", "The ground state's band edges weren't searched for again with spin–orbit coupling, so its gap with that may be too wide.", "In r²SCAN+rVV10, a gap as narrow as this crystal's is often half the real one, or less."]}, "run_times": {"this_property": ["r²SCAN+rVV10 finite-difference Γ-point phonons with their ground state (26 atoms, 4×4×4 k-mesh): 7.9 min on 16 vCPUs (Intel Xeon).", "r²SCAN DFPT permittivity and Born charges with their ground state (26 atoms, 4×4×4 k-mesh, further k-points of its own for the field's response): 82 s on 16 vCPUs (AMD EPYC).", "Together these used 2.5 vCPU-hours."]}}